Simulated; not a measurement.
{"property": "binding energies and charge levels of a defect pair", "host": "wurtzite AlN", "formula": "AlN", "space_group": "P6_3mc", "defect": "B on a site of Al next to C on a site of N", "symbol": "B_Al–C_N", "method": "The defects' values and the gaps are calculated by DFT, and not measured. The main ones are the hybrid HSE06's, with PBE0's and r²SCAN's beside them where those were obtained. The program is the DFT code, a plane-wave PAW code, at 420 eV, with one mean-value k-point in each supercell. In every functional the cell is held at r²SCAN's lattice, and the host's sites and the distances between them are r²SCAN's. At each charge r²SCAN relaxed many starts in the small cell (sites, bonds made or broken, spins and random moves), and the best of those in the main cell. HSE06 then relaxed the best few at the charges that might be stable, with further starts where a carrier might settle on one atom. PBE0, whose gap is wider, relaxed HSE06's lowest states again. Charged cells have Kumagai and Oba's correction (Phys. Rev. B 89, 195205), by our own code, with the static permittivity. Band edges are the perfect crystal's in the same functional, a hybrid's from a coarse mesh plus r²SCAN's change to a fine one, and they aren't shifted to the measured gap. As a check of the size, r²SCAN's lowest structures were relaxed again in the large cell. There is no spin–orbit coupling, dispersion term or vibrational energy. Each run's spin is collinear and fixed. Open shells with no net spin were tried only on dangling bonds in a covalent crystal, or where some moments had turned over by themselves. Holes on separate anions were mostly tried only with parallel spins, so their net spin is undecided.", "known_error": "Against 60 measured levels of pairs, most of them in Si and none a deep one in an oxide, this method's HSE06 missed by 0.09 eV on average and by at most 0.42, so close levels or spins may be in the wrong order, and 14 of the 60 came out metastable or at or beyond a band's edge. Against 18 measured binding energies HSE06 missed by 0.21 eV on average and by at most 0.74, nearly always binding too strongly. Other functionals' values weren't checked against measurements. Levels in wide-gap oxides and nitrides are probably less sure, since they move with the share of exact exchange. The large cell moved about 95% of r²SCAN's levels and bindings by 0.09 eV or less, though it tends to move a layered host's further. Searching 61 defects again, with three times the random moves, found a lower state in HSE06 for 5 of them, by 0.2 to 0.5 eV, and at 7 of 183 stable charges.", "definitions": "The two parts are nearest neighbours of their kinds of site, except where an atom has left its site and joins them, and an interstitial lies beside its partner or on an atom beside it. A binding energy is the separate parts' energy less the pair's, so it's positive where they attract. At a fixed charge the parts share it in the cheapest way that their counted states allow, which may leave a hole (h⁺) or an electron (e⁻) to the crystal. At a given Fermi level each has its own stable charge, and electrons come and go at that level. A neutral defect is the lowest of its neutral state and its charged ones with their carriers given to the crystal, at the band's edge or self-trapped. Each charge has the lowest sites, shape and spin that were found for it, so a level may join states on unlike sites. Levels are thermodynamic. Stable charges, structures and unlabelled values are HSE06's. A level at or just beyond an edge is of a localised state, and may lie inside the real gap, above all where HSE06's is too narrow. Another functional's values are for the same charges, from its own valence band, and may lie outside its own gap. They're left out where no such state was obtained in it, or its lowest isn't counted. A state isn't counted if a carrier has over 30% of its weight spread on the far half of the atoms, so shallow, hydrogen-like levels are missing, and such a donor or acceptor shows as charged across the gap. Nor is one in which the host breaks down at an extreme charge, by joining its anions with more holes than the parts bring or by further atoms leaving their sites, though most that have a milder charge's shape do count, as do most pairs with v_O at +2. Such states weren't searched in full. A state's energy is its cell's less the perfect cell's, with its electrons exchanged at the valence band's top and no reservoir for its atoms. Its nearest atoms are in Å from its middle. An atom's moment is the spin in its share of the cell, which can be a neighbour's dangling bond's. A small v is a vacancy.", "notes_with_values_in_HSE06_unless_they_name_another_method": ["Some of these results are doubtful; see the notes after them."], "band_gap_eV": {"HSE06": 5.6, "PBE0": 6.32, "r2SCAN": 4.88}, "binding_energies": {"at_fixed_charge": [{"reaction": "B_Al(+1) + C_N(+4) → B_Al–C_N(+5)", "binding_eV": {"HSE06": 2.96, "PBE0": 2.95, "r2SCAN": 2.86, "r2SCAN_in_the_large_cell": 2.79}}, {"reaction": "B_Al(+1) + C_N(+1) + h⁺ → B_Al–C_N(+3)", "binding_eV": {"HSE06": 2.76}}, {"reaction": "B_Al(+1) + C_N(+1) → B_Al–C_N(+2)", "binding_eV": {"HSE06": 1.79, "PBE0": 1.8, "r2SCAN": 1.47, "r2SCAN_in_the_large_cell": 1.44}}, {"reaction": "B_Al(0) + C_N(0) → B_Al–C_N(0)", "binding_eV": {"HSE06": 0.78, "PBE0": 0.79, "r2SCAN": 0.79, "r2SCAN_in_the_large_cell": 0.76}}, {"reaction": "B_Al(0) + C_N(-1) → B_Al–C_N(-1)", "binding_eV": {"HSE06": 0.47, "PBE0": 0.47, "r2SCAN": 0.5, "r2SCAN_in_the_large_cell": 0.49}}], "by_fermi_level_in_HSE06": [{"fermi_level": "the valence band's top", "reaction": "B_Al(+1) + C_N(+5) + e⁻ → B_Al–C_N(+5)", "binding_eV": {"HSE06": 2.85}}, {"fermi_level": "mid-gap", "reaction": "B_Al(0) + C_N(-1) → B_Al–C_N(-1)", "binding_eV": {"HSE06": 0.47}}, {"fermi_level": "the conduction band's bottom", "reaction": "B_Al(0) + C_N(-1) → B_Al–C_N(-1)", "binding_eV": {"HSE06": 0.47}}], "between_neutral_defects_in_HSE06": {"binding_eV": {"HSE06": 0.78}, "with_their_carriers_in_the_crystal": []}, "further_apart_in_r2SCAN": {"charge": -1, "about": "Some pairings beyond nearest neighbours, on the nearest pair's kinds of site, each relaxed once at its spin, with no search. A negative energy means that it's bound more strongly.", "pairings": [{"sites_apart_Å": 3.08, "energy_above_the_nearest_pair_eV": {"r2SCAN": 0.78}}, {"sites_apart_Å": 3.64, "energy_above_the_nearest_pair_eV": {"r2SCAN": 0.53}}, {"sites_apart_Å": 3.64, "energy_above_the_nearest_pair_eV": {"r2SCAN": 0.56}}, {"sites_apart_Å": 4.37, "energy_above_the_nearest_pair_eV": {"r2SCAN": 0.44}}]}}, "stable_charges_in_HSE06": [5, 3, 2, 0, -1], "charge_transition_levels": [{"transition": "(+5/+3)", "above_valence_band_eV": {"HSE06": 0.49, "PBE0": 0.87, "r2SCAN": -0.12, "r2SCAN_in_the_large_cell": -0.16}, "below_conduction_band_in_HSE06_eV": 5.1}, {"transition": "(+3/+2)", "above_valence_band_eV": {"HSE06": 0.97, "PBE0": 1.34, "r2SCAN": 0.33, "r2SCAN_in_the_large_cell": 0.31}, "below_conduction_band_in_HSE06_eV": 4.63}, {"transition": "(+2/0)", "above_valence_band_eV": {"HSE06": 1.13, "PBE0": 1.51, "r2SCAN": 0.48, "r2SCAN_in_the_large_cell": 0.48}, "below_conduction_band_in_HSE06_eV": 4.47}, {"transition": "(0/-1)", "above_valence_band_eV": {"HSE06": 2.0, "PBE0": 2.38, "r2SCAN": 1.51, "r2SCAN_in_the_large_cell": 1.5}, "below_conduction_band_in_HSE06_eV": 3.6}], "levels_of_metastable_charges_between": [{"transition": "(+5/+4)", "above_valence_band_eV": {"HSE06": 0.62, "r2SCAN": 0.06}, "below_conduction_band_in_HSE06_eV": 4.98}, {"transition": "(+4/+3)", "above_valence_band_eV": {"HSE06": 0.37, "r2SCAN": -0.3}, "below_conduction_band_in_HSE06_eV": 5.23}, {"transition": "(+2/+1)", "above_valence_band_eV": {"HSE06": 1.15, "PBE0": 1.53, "r2SCAN": 0.36, "r2SCAN_in_the_large_cell": 0.36}, "below_conduction_band_in_HSE06_eV": 4.45}, {"transition": "(+1/0)", "above_valence_band_eV": {"HSE06": 1.11, "PBE0": 1.48, "r2SCAN": 0.6, "r2SCAN_in_the_large_cell": 0.59}, "below_conduction_band_in_HSE06_eV": 4.49}], "parts_alone": {"B_Al": {"stable_charges_in_HSE06": [1, 0], "charge_transition_levels": [{"transition": "(+1/0)", "above_valence_band_eV": {"HSE06": 0.54, "PBE0": 0.92, "r2SCAN": 0.04, "r2SCAN_in_the_large_cell": 0.04}, "below_conduction_band_in_HSE06_eV": 5.06}]}, "C_N": {"stable_charges_in_HSE06": [5, 4, 1, 0, -1], "charge_transition_levels": [{"transition": "(+5/+4)", "above_valence_band_eV": {"HSE06": 0.11, "PBE0": 0.48, "r2SCAN": -0.63, "r2SCAN_in_the_large_cell": -0.66}, "below_conduction_band_in_HSE06_eV": 5.49}, {"transition": "(+4/+1)", "above_valence_band_eV": {"HSE06": 0.26, "PBE0": 0.64, "r2SCAN": -0.43, "r2SCAN_in_the_large_cell": -0.46}, "below_conduction_band_in_HSE06_eV": 5.33}, {"transition": "(+1/0)", "above_valence_band_eV": {"HSE06": 0.71, "PBE0": 1.08, "r2SCAN": 0.24, "r2SCAN_in_the_large_cell": 0.24}, "below_conduction_band_in_HSE06_eV": 4.89}, {"transition": "(0/-1)", "above_valence_band_eV": {"HSE06": 1.69, "PBE0": 2.06, "r2SCAN": 1.22, "r2SCAN_in_the_large_cell": 1.22}, "below_conduction_band_in_HSE06_eV": 3.91}], "levels_of_metastable_charges_between": [{"transition": "(+4/+3)", "above_valence_band_eV": {"HSE06": 0.43, "PBE0": 0.81, "r2SCAN": -0.13, "r2SCAN_in_the_large_cell": -0.15}, "below_conduction_band_in_HSE06_eV": 5.16}, {"transition": "(+3/+2)", "above_valence_band_eV": {"HSE06": 0.47, "PBE0": 0.85, "r2SCAN": -0.67, "r2SCAN_in_the_large_cell": -0.75}, "below_conduction_band_in_HSE06_eV": 5.12}]}}, "states": [{"method": "HSE06", "charge": 5, "stable_for_fermi_levels_eV": [0.0, 0.49], "net_spin_μB": 0, "structure": "One B lies between the sites, with 2 N at 1.42 to 1.49 Å, 1 C at 1.57 Å and 1 Al at 2.24 Å. One C lies 0.58 Å from a 4-fold site of Al, with 2 N at 1.35 to 1.38 Å and 1 B at 1.57 Å. A 4-fold site of N is empty, 2.05 Å from the B and 2.22 Å from the C. Those two atoms are 1.57 Å apart. Of the host's other atoms, these have drawn together: Al–N from 3.08 to 2.17 Å and Al–N from 3.08 to 2.19 Å. Of the host's other atoms, these have drawn apart: Al–N from 1.90 to 3.31 Å.", "energy_eV": {"HSE06": 517.272}, "of_which_Kumagai_Oba_correction_eV": 4.275, "nearest_atoms": ["B -0.51 -0.64 -0.52", "C 0.49 -0.68 0.69", "N 0.26 -0.53 2.01", "N 1.56 -1.33 0.11", "N -1.68 -1.42 -0.30", "N -0.10 -0.41 -1.93", "Al -1.72 -1.46 -2.22", "Al -1.88 2.41 0.53", "Al 1.93 2.42 0.54", "Al 0.00 1.29 -2.74", "Al 1.58 -1.36 -1.96", "Al 0.01 -0.54 -5.24"]}, {"method": "HSE06", "charge": 4, "stable_for_fermi_levels_eV": null, "net_spin_μB": 1, "structure": "One B lies between the sites, with 2 N at 1.43 to 1.50 Å, 1 C at 1.55 Å and 1 Al at 2.25 Å. One C lies 0.58 Å from a 4-fold site of Al, with 2 N at 1.37 to 1.39 Å and 1 B at 1.55 Å. A 4-fold site of N is empty, 2.05 Å from the B and 2.23 Å from the C. Those two atoms are 1.55 Å apart. Of the host's other atoms, these have drawn together: Al–N from 3.08 to 2.23 Å. Of the host's other atoms, these have drawn apart: Al–N from 1.90 to 3.32 Å. Its largest moments, in μB, are 0.20 on Al and 0.20 on Al.", "energy_eV": {"HSE06": 517.893}, "of_which_Kumagai_Oba_correction_eV": 2.702}, {"method": "HSE06", "charge": 3, "stable_for_fermi_levels_eV": [0.49, 0.97], "net_spin_μB": 0, "structure": "One B lies 0.61 Å from a 4-fold site of Al, with 2 N at 1.48 Å and 1 C at 1.52 Å. One C lies 0.91 Å from a 4-fold site of Al, with 1 N at 1.34 Å and 1 B at 1.52 Å. A 4-fold site of N is empty, 2.27 Å from the B and 1.60 Å from the C. Those two atoms are 1.52 Å apart. Of the host's other atoms, these have drawn together: Al–N from 3.08 to 2.22 Å.", "energy_eV": {"HSE06": 518.261}, "of_which_Kumagai_Oba_correction_eV": 1.56, "nearest_atoms": ["B -0.99 0.57 -0.26", "C 0.03 0.00 0.71", "N -0.35 0.20 1.98", "N -2.09 -0.38 -0.53", "N -0.72 1.99 -0.53", "Al 2.62 0.40 0.27", "Al 0.97 -2.50 0.27", "Al 1.15 -0.66 2.75", "Al 0.96 -0.56 -3.08"], "next_state_found": {"method": "HSE06", "higher_by_eV": {"HSE06": 0.16}, "net_spin_μB": 0, "structure": "One B lies 0.55 Å from a 4-fold site of Al, with 2 N at 1.48 Å and 1 C at 1.53 Å. One C lies 0.98 Å from a 4-fold site of Al, with 1 N at 1.35 Å, 1 B at 1.53 Å and 1 Al at 2.22 Å. A 4-fold site of N is empty, 2.23 Å from the B and 1.69 Å from the C. Those two atoms are 1.53 Å apart."}}, {"method": "HSE06", "charge": 2, "stable_for_fermi_levels_eV": [0.97, 1.13], "net_spin_μB": 1, "structure": "One B lies 0.51 Å from a 4-fold site of Al, with 2 N at 1.50 Å and 1 C at 1.54 Å. One C lies between the sites, with 1 N at 1.53 Å, 1 B at 1.54 Å and 2 Al at 2.33 Å. A 4-fold site of N is empty, 2.15 Å from the B and 1.30 Å from the C. Those two atoms are 1.54 Å apart. Of the host's other atoms, these have drawn together: Al–N from 3.08 to 2.23 Å. Its largest moments, in μB, are 0.62 on C.", "energy_eV": {"HSE06": 519.23}, "of_which_Kumagai_Oba_correction_eV": 0.664, "nearest_atoms": ["B -1.00 0.58 -0.19", "C 0.15 -0.08 0.60", "N -0.82 2.04 -0.45", "N -2.19 -0.31 -0.45", "N -0.47 0.27 1.96", "Al 2.40 0.46 0.34", "Al 0.80 -2.30 0.34", "Al 1.00 -0.57 2.77", "Al 0.85 -0.49 -3.02"], "next_state_found": {"method": "HSE06", "higher_by_eV": {"HSE06": 0.32}, "net_spin_μB": 1, "structure": "One C lies 0.59 Å from a 4-fold site of N, with 1 N at 1.51 Å, 1 B at 1.67 Å and 3 Al at 2.01 to 2.28 Å. One B lies 0.31 Å from a 4-fold site of Al, with 3 N at 1.54 to 1.57 Å and 1 C at 1.67 Å. Those two atoms are 1.67 Å apart. Of the host's other atoms, these have drawn together: Al–N from 3.08 to 2.26 Å. Of the host's other atoms, these have drawn apart: Al–N from 1.90 to 3.42 Å. Its largest moments, in μB, are 0.56 on C and 0.13 on N."}}, {"method": "HSE06", "charge": 1, "stable_for_fermi_levels_eV": null, "net_spin_μB": 2, "structure": "One B lies on a 4-fold site of Al, with 1 C at 1.64 Å and 3 N at 1.65 to 1.66 Å. One C lies 0.39 Å from a 4-fold site of N, with 1 B at 1.64 Å, 3 Al at 2.17 to 2.21 Å and 3 N at 2.63 to 2.65 Å. Those two atoms are 1.64 Å apart. Its largest moments, in μB, are 1.28 on C.", "energy_eV": {"HSE06": 520.382}, "of_which_Kumagai_Oba_correction_eV": 0.15}, {"method": "HSE06", "charge": 0, "stable_for_fermi_levels_eV": [1.13, 2.0], "net_spin_μB": 1, "structure": "One B lies on a 4-fold site of Al, with 1 C at 1.65 Å and 3 N at 1.66 to 1.69 Å. One C lies 0.31 Å from a 4-fold site of N, with 1 B at 1.65 Å and 3 Al at 2.00 to 2.10 Å. Those two atoms are 1.65 Å apart. Its largest moments, in μB, are 0.61 on C.", "energy_eV": {"HSE06": 521.489}, "of_which_Kumagai_Oba_correction_eV": 0, "nearest_atoms": ["B -0.68 0.40 0.25", "C 0.68 -0.40 -0.25", "N -0.66 0.39 1.91", "N -2.05 -0.41 -0.32", "N -0.67 1.99 -0.32", "Al 0.87 -2.34 0.19", "Al 2.48 0.43 0.16", "Al 0.94 -0.51 -2.33"], "next_state_found": {"method": "HSE06", "higher_by_eV": {"HSE06": 0.06}, "net_spin_μB": 1, "structure": "One B lies on a 4-fold site of Al, with 1 C at 1.65 Å and 3 N at 1.68 Å. One C lies 0.32 Å from a 4-fold site of N, with 1 B at 1.65 Å and 3 Al at 2.01 to 2.07 Å. Those two atoms are 1.65 Å apart. Its largest moments, in μB, are 0.63 on C."}}, {"method": "HSE06", "charge": -1, "stable_for_fermi_levels_eV": [2.0, 5.6], "net_spin_μB": 0, "structure": "One B lies on a 4-fold site of Al, with 1 C at 1.63 Å and 3 N at 1.68 to 1.73 Å. One C lies on a 4-fold site of N, with 1 B at 1.63 Å and 3 Al at 1.94 to 1.96 Å. Those two atoms are 1.63 Å apart.", "energy_eV": {"HSE06": 523.493}, "of_which_Kumagai_Oba_correction_eV": 0.256, "nearest_atoms": ["B 0.00 -0.77 0.26", "C 0.00 0.77 -0.26", "N 0.00 -0.82 1.94", "N -1.40 -1.62 -0.30", "N 1.40 -1.62 -0.30", "Al -1.54 1.85 0.22", "Al 1.54 1.85 0.22", "Al 0.00 0.97 -2.21"], "next_state_found": {"method": "HSE06", "higher_by_eV": {"HSE06": 0.17}, "net_spin_μB": 0, "structure": "One B lies on a 4-fold site of Al, with 1 C at 1.63 Å and 3 N at 1.72 to 1.73 Å. One C lies on a 4-fold site of N, with 1 B at 1.63 Å and 3 Al at 1.92 Å. Those two atoms are 1.63 Å apart."}}, {"method": "HSE06", "charge": -2, "stable_for_fermi_levels_eV": null, "net_spin_μB": 1, "structure": "One B lies 0.72 Å from a 4-fold site of Al, with 1 C at 1.59 Å, 2 N at 1.62 to 1.63 Å and 1 Al at 2.46 Å. One C lies on a 4-fold site of N, with 1 B at 1.59 Å and 3 Al at 1.91 to 1.93 Å. Those two atoms are 1.59 Å apart. Its largest moments, in μB, are 0.42 on B.", "energy_eV": {"HSE06": 530.033}, "of_which_Kumagai_Oba_correction_eV": 0.913}], "search": {"charges_tried": [-3, -2, -1, 0, 1, 2, 3, 4, 5, 6, 7], "r2SCAN_relaxations_in_the_small_cell": 585, "r2SCAN_relaxations_in_the_main_cell": 79, "HSE06_relaxations": 40}, "host_crystal": {"lattice": "relaxed in r²SCAN", "primitive_cell_Å": ["3.1066 0.0000 0.0000", "-1.5533 2.6904 0.0000", "0.0000 0.0000 4.9785"], "atoms_Å": ["Al 0.0000 1.7936 0.0010", "Al 1.5533 0.8968 2.4902", "N 0.0000 1.7936 1.9008", "N 1.5533 0.8968 4.3900"], "static_permittivity_in_r2SCAN_xx_yy_zz": [7.7, 7.7, 9.1], "supercells": {"small": {"atoms": 72, "nearest_image_Å": 9.6}, "main": {"atoms": 160, "nearest_image_Å": 12.4, "matrix": [[-4, 0, 0], [1, -2, 2], [2, 5, 0]], "k_point": [0.188, 0.145, 0.25]}, "large": {"atoms": 320, "nearest_image_Å": 15.9}}}, "notes_on_the_results": {"notes_with_values_in_HSE06_unless_they_name_another_method": ["B_Al–C_N(+5) has rearranged so that the C lies 0.58 Å from a site of Al, so its binding and levels aren't those of a plain pair on nearest sites.", "B_Al–C_N(+5) has a charge correction of 4.3 eV, so its energy is less sure.", "B_Al–C_N(+5) fits a point charge poorly, so its correction may be off by 0.3 eV, by a rough estimate.", "B_Al–C_N(+3) has rearranged so that the C lies 0.91 Å from a site of Al, so its binding and levels aren't those of a plain pair on nearest sites.", "C_N(+5) has a charge correction of 4.5 eV, so its energy is less sure.", "C_N(+5) fits a point charge poorly, so its correction may be off by 0.3 eV, by a rough estimate.", "C_N(+4) has a charge correction of 2.9 eV, so its energy is less sure.", "C_N(+4) fits a point charge poorly, so its correction may be off by 0.2 eV, by a rough estimate."]}, "run_times": ["search of many r²SCAN relaxations, four at a time, in the small cell, 14 runs (72 atoms): 322 to 1,130 s each on 16 vCPUs (AMD EPYC).", "r²SCAN relaxation, in the main cell, 85 runs: 26 to 163 s each on 8 vCPUs (AMD EPYC, Intel Xeon).", "HSE06 band edges, in the primitive cell (4 atoms): 8 s on 32 vCPUs (AMD EPYC).", "r²SCAN band edges, in the primitive cell, 2 runs (4 atoms): 6 to 10 s each on 32 vCPUs (AMD EPYC).", "HSE06 relaxation, in the main cell, 41 runs: 5 to 15 s each on one H100.", "r²SCAN relaxation, in the large cell: 29 s on 32 vCPUs (AMD EPYC).", "r²SCAN relaxation, in the large cell, 6 runs: 5 to 7 s each on one H100.", "PBE0 relaxation, in the main cell, 7 runs: 4 to 7 s each on one H100.", "PBE0 band edges, in the primitive cell (4 atoms): 9 s on 32 vCPUs (AMD EPYC)."]}